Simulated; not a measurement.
{"formula": "Cu6Ga6Sn", "space_group": "Immm", "property": "relaxed structure and formation energy", "method": {"name": "r²SCAN", "program": "dft", "known_error": "On alloys and other crystals with few anions or none in our tests, it missed measured formation enthalpies by 0.05 eV per atom and volumes by 1.5% on average. Its competing phases and elements may have used any of our builds. Put on one zero, their energies agreed within 0.13 meV per atom in nine of ten, but about one magnetic run in fifty ended in another state."}, "notes": ["A learned potential took the relaxation's first steps, and DFT finished it. No distortion of lower symmetry was looked for, except any that an order of spins or orbitals brings, so the crystal may be unstable against one.", "The values with spin–orbit coupling rest on a further run, with no atom moved. All the others leave it out.", "The hull is built from a list of measured and predicted phases of these elements, in the same method. Most of those were relaxed by a learned potential and then loosely by DFT, which in a few left the potential's cell as it was.", "In our tests the cohesive energies of 22 transition metals missed by 0.4 eV per atom on average, and a compound carries its elements' errors in proportion.", "The states at the Fermi level are averaged over about 0.1 eV.", "A label such as Cu1 counts that element's sites, in the structure's order.", "The formation energy is relative to fcc Cu, α-Ga and grey Sn.", "Our list of phases has no other structure of this formula, so none was compared.", "r²SCAN puts grey tin, the reference for Sn, about 0.1 eV per atom too far below white tin, the metal (against the real difference in Mehl et al., arXiv:2010.07168). So a metal's formation energy can be about 0.1 eV too high for each Sn atom, as our fit to measured intermetallics also finds, with a wide scatter. That changes its energy above the hull only where elemental Sn is a competing phase."], "structure": {"cell": {"a": 5.057, "b": 8.561, "c": 8.784}, "sites": [["Cu", "4g", 0, 0.2448, 0], ["Cu", "8k", 0.25, 0.25, 0.25], ["Ga", "4h", 0, 0.1508, 0.5], ["Ga", "4i", 0, 0, 0.1869], ["Ga", "4j", 0.5, 0, 0.3454], ["Sn", "2b", 0, 0.5, 0.5]], "relaxed_in": "r²SCAN", "before_relaxation": {"source": "a calculated one from the Alexandria database", "space_group": "Immm", "cell": {"a": 5.178, "b": 8.631, "c": 8.907}, "sites": [["Cu", "4g", 0, 0.2433, 0], ["Cu", "8k", 0.25, 0.25, 0.25], ["Ga", "4h", 0, 0.1505, 0.5], ["Ga", "4i", 0, 0, 0.1869], ["Ga", "4j", 0.5, 0, 0.345], ["Sn", "2b", 0, 0.5, 0.5]]}}, "values": {"formation_energy_eV_per_atom": -0.009, "energy_above_hull_meV_per_atom": 98, "cohesive_energy_eV_per_atom": 3.37, "band_gap_eV": 0.0, "states_at_fermi_level_per_eV_per_atom": 0.3, "unenhanced_sommerfeld_coefficient_mJ_per_K2_per_mol_of_atoms": 0.71, "density_g_per_cm3": 8.02, "volume_Å3_per_atom": 14.63, "magnetic_order": "none", "formation_energy_with_spin_orbit_eV_per_atom": -0.007, "band_gap_with_spin_orbit_eV": 0.0, "states_at_fermi_level_with_spin_orbit_per_eV_per_atom": 0.3, "dimensions_of_bonding": 3, "is_polar": false, "nearest_neighbours_Å": {"Cu–Cu": 2.53, "Cu–Ga": 2.55, "Ga–Ga": 2.58, "Ga–Sn": 2.99}, "neighbours": {"Cu1": "4 Cu at 2.53 Å, 6 Ga (2 at 2.57, 2 at 2.66 and 2 at 2.68 Å) and 2 Sn at 3.28 Å [distorted icosahedron]", "Cu2": "4 Cu at 2.53 Å, 6 Ga (2 at 2.55, 2 at 2.62 and 2 at 2.67 Å) and 2 Sn at 3.32 Å [distorted icosahedron]", "Ga1": "7 Ga (1 at 2.58, 2 at 3.04 and 4 at 3.15 Å), 6 Cu (4 at 2.67 and 2 at 2.68 Å) and 1 Sn at 2.99 Å", "Ga2": "6 Cu (4 at 2.55 and 2 at 2.66 Å), 5 Ga (2 at 2.89, 2 at 3.04 and 1 at 3.28 Å) and 2 Sn at 3.01 Å", "Ga3": "6 Cu (2 at 2.57 and 4 at 2.62 Å), 7 Ga (1 at 2.72, 2 at 2.89 and 4 at 3.15 Å) and 1 Sn at 3.03 Å", "Sn": "8 Ga (2 at 2.99, 4 at 3.01 and 2 at 3.03 Å) and 12 Cu (4 at 3.28 and 8 at 3.32 Å)"}, "lowest_mixture_of_other_formulas": [{"formula": "CuGa", "space_group": "C2/m", "share_of_atoms": 0.923, "formation_energy_eV_per_atom": -0.116, "structure_is_from": "our own calculations"}, {"formula": "Sn", "share_of_atoms": 0.077}], "energy_above_that_mixture_meV_per_atom": 98}, "notes_on_the_results": {"notes": ["No lower state came from starting with parallel spins."]}, "run_times": {"relaxation_and_ground_state": ["The learned potential PET-MAD, first guess at the structure, which DFT may not use (13 atoms): 18 s on 4 vCPUs (AMD EPYC).", "r²SCAN single point, 4 runs (13 atoms): from 17 s (45 k-points, spin-polarised) to 35 s (180 k-points, spin-polarised, light settings) on 4 vCPUs (Intel Xeon), summing to 94 s.", "r²SCAN single point (13 atoms, 500 k-points): 13 s on 16 vCPUs (Intel Xeon).", "r²SCAN relaxation, 2 runs (13 atoms): 14 s (256 k-points, 5 steps) and 61 s (500 k-points, 9 steps) on 16 vCPUs (Intel Xeon).", "r²SCAN single point with band energies (13 atoms, 256 k-points, bands at 228 k-points): 34 s on 16 vCPUs (Intel Xeon).", "r²SCAN single point with density of states (13 atoms, 144 k-points, 1,152-point k-mesh for the density of states): 24 s on 16 vCPUs (Intel Xeon).", "r²SCAN+SOC single point with density of states (13 atoms, 144 k-points, 1,152-point k-mesh for the density of states): 1.8 min on 16 vCPUs (Intel Xeon).", "Together these used 75 vCPU-minutes."]}}